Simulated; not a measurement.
{"formula": "Y6CrTe2", "space_group": "P-62m", "property": "Bader charges", "method": {"name": "r²SCAN+rVV10, with Bader's analysis of the density", "program": "our DFT code", "known_error": "In our tests on over 100 crystals, our DFT code's and VASP's mean charges of an element differed by 0.01 e in the median, and by about 0.3 e at most, in perchlorates, where our DFT code's match a calculation with all the electrons."}, "notes": ["A Bader charge is not an oxidation state: in a salt it's usually smaller, and in an alloy it also counts how the atoms share the space.", "Our own script averages the atoms' charges, and gives any maximum of the density on a bond between two like atoms of a non-metal or metalloid to those atoms.", "Electrons between the atoms, as in an electride, count as an atom's unless the density has a maximum there.", "The values leave out spin–orbit coupling.", "The remaining notes are on the crystal's structure and ground state.", "r²SCAN+rVV10 can give a metal moments that are too large, or that the real one lacks, and can choose the wrong order.", "r²SCAN puts the magnetic metals Cr, Fe and Co too low in energy beside many of their compounds, so this crystal's energy above the hull may be too high."], "values": {"mean_charges_e": {"Y": 1.06, "Cr": -2.67, "Te": -1.84}, "mean_basin_volumes_Å3": {"Y": 21.7, "Cr": 38.4, "Te": 40.7}}, "structure": {"cell": {"a": 8.28, "c": 4.208}, "sites": [["Y", "3f", 0.402, 0, 0], ["Y", "3g", 0.7558, 0, 0.5], ["Cr", "1a", 0, 0, 0], ["Te", "2d", "1/3", "2/3", 0.5]], "relaxed_in": "r²SCAN+rVV10", "starting_structure": "a calculated one from the Alexandria database"}, "ground_state": {"method": "r²SCAN+rVV10", "program": "our DFT code", "energy_above_hull_meV_per_atom": 44, "magnetic_order": "antiferromagnetic"}, "run_times": {"this_property": ["Our DFT code, r²SCAN+rVV10 single point with Bader charges (18 atoms, 6×6×6 k-mesh, spin-polarised): 79 s on 16 vCPUs (AMD EPYC)."]}}